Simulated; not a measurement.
{"material": "amorphous Mg₀.₆Si₀.₄O₁.₀₂N₀.₂₅ on GaN", "family": "amorphous insulators on GaN and silicon carbide", "design": {"channel": "GaN", "host": "Mg", "guest": "Si", "share": 0.4, "nitrogen": 0.2}, "what": "one cell of amorphous Mg₀.₆Si₀.₄O₁.₀₂N₀.₂₅", "formula": "Mg33N14O56Si22", "method": "Quenched from the melt with the learned potential PET-MAD, which also gave the vibrations, and relaxed with its cell in r²SCAN (our DFT code). The gap with vibrations is from one snapshot, so its difference from the gap at rest is noisy. A gap is at Γ. It passes over one filled level for every 20 anions, and up to as many empty ones that are spread over fewer than ten atoms. The optical permittivity is from r²SCAN in VASP.", "check_against_measurements": {"summary": "Barriers for holes were compared with 18 photoemission values from three groups, mostly of simple oxides on GaN. A change of insulator within one group's values was 0.63 eV off, against 1.03 eV for predicting no change, but among the metal oxides alone it was hardly better than predicting no change. Barriers for electrons failed the same check (1.6 eV off, no better than no change), and oxynitrides, the interface's own dipole and the other properties are unchecked.", "properties": {"barrier for holes": {"bar": "missed, with an error in a change of 0.63 eV, where 0.5 was allowed and predicting no change gives 1.03", "least_change_taken_as_resolved": "0.65 eV"}}, "failed": {"barrier for electrons": "an error in a change of 1.63 eV, against a bar of 0.50 and 1.60 for predicting no change"}}, "known_limit": "Against 12 measured cases on GaN and SiC, ten of this method's conduction edges were within about 0.8 eV, as often high as low. MgO's was about 3 eV too low, and that of an oxide of Al and Ti 1.5 eV too high. So a change in the barrier for electrons between insulators was no better than predicting none.", "caveats": ["By our own rule, a cell is partly crystallised if its cations' strongest Bragg peak is over half a perfect crystal's. Glassy ones have 0.15 to 0.4 of it, and some lie between.", "The hybrid's gaps of these glasses can miss those of real films by about 2 eV either way. Silica's is 9.9 eV against a measured 8.9 (Afanas'ev and Stesmans, 2000), and MgO's barriers on GaN are 2.3 eV for holes and 0.1 for electrons, against a measured 1.2 and 2.8 (Supardan and colleagues, 2019)."], "quench_ps": 13.8, "partly_crystallised": false, "density_g_cm3": 2.805, "optical_permittivity_zz": 2.804, "gap_ev": {"r2scan": 3.759, "hse06": 4.694, "dielectric_dependent_pbe0": 6.373, "dielectric_dependent_pbe0_with_vibrations": 5.714}, "cations": {"Mg": {"anions_around": 4.576, "median_bond_angstrom": 2.053}, "Si": {"anions_around": 4.045, "median_bond_angstrom": 1.662}}, "largest_force_left_ev_angstrom": 0.042, "structure_from_learned_potential": {"lattice_angstrom": [[11.44, 0.0, 0.0], [0.0, 11.44, 0.0], [0.0, 0.0, 11.44]], "sites_fractional": [["Si", 0.8858, 0.5302, 0.8912], ["O", 0.2653, 0.8556, 0.5367], ["Si", 0.4694, 0.012, 0.9834], ["O", 0.6055, 0.3077, 0.1168], ["Mg", 0.9988, 0.3871, 0.651], ["O", 0.1815, 0.0676, 0.1924], ["O", 0.0704, 0.3075, 0.7854], ["Mg", 0.4568, 0.4339, 0.8869], ["Mg", 0.5426, 0.2344, 0.3754], ["O", 0.0257, 0.4633, 0.4844], ["O", 0.7769, 0.8522, 0.8118], ["O", 0.5655, 0.9482, 0.5237], ["Si", 0.7284, 0.3343, 0.8065], ["Mg", 0.8616, 0.6893, 0.4656], ["O", 0.1505, 0.3298, 0.0699], ["Mg", 0.4598, 0.2332, 0.1146], ["O", 0.2602, 0.6936, 0.9852], ["Si", 0.0198, 0.7679, 0.2817], ["O", 0.4465, 0.6033, 0.8062], ["Mg", 0.3278, 0.8392, 0.955], ["O", 0.1509, 0.6498, 0.6803], ["O", 0.9266, 0.7053, 0.6272], ["O", 0.4853, 0.122, 0.8882], ["Mg", 0.4177, 0.5087, 0.4466], ["N", 0.7708, 0.4363, 0.9058], ["O", 0.1257, 0.9539, 0.67], ["Mg", 0.7618, 0.7284, 0.6913], ["Si", 0.5955, 0.1747, 0.8135], ["N", 0.5029, 0.7506, 0.6269], ["O", 0.3837, 0.2001, 0.2707], ["O", 0.0742, 0.785, 0.4138], ["Mg", 0.8714, 0.1772, 0.6405], ["Mg", 0.7145, 0.474, 0.578], ["O", 0.9226, 0.2855, 0.3742], ["O", 0.0068, 0.463, 0.2546], ["O", 0.8849, 0.7326, 0.3023], ["Mg", 0.9822, 0.3844, 0.096], ["Mg", 0.3116, 0.1155, 0.8315], ["O", 0.192, 0.3997, 0.6078], ["N", 0.1695, 0.299, 0.3924], ["Mg", 0.8229, 0.1844, 0.0277], ["O", 0.3253, 0.0085, 0.9917], ["Si", 0.258, 0.9008, 0.6737], ["Si", 0.0181, 0.6684, 0.7304], ["N", 0.7326, 0.1905, 0.8675], ["Si", 0.0254, 0.192, 0.8483], ["Si", 0.2634, 0.4041, 0.0304], ["N", 0.6584, 0.5815, 0.6995], ["Si", 0.8732, 0.7963, 0.9113], ["O", 0.4152, 0.937, 0.3177], ["Mg", 0.2012, 0.2096, 0.6069], ["O", 0.7647, 0.0868, 0.5388], ["Mg", 0.4828, 0.8814, 0.746], ["Mg", 0.1948, 0.6929, 0.509], ["Si", 0.3067, 0.2362, 0.3874], ["O", 0.3218, 0.2475, 0.7246], ["O", 0.6695, 0.3524, 0.3252], ["O", 0.4405, 0.7605, 0.1674], ["O", 0.2639, 0.4711, 0.8993], ["N", 0.0226, 0.0715, 0.3825], ["O", 0.3589, 0.0015, 0.6877], ["Mg", 0.2214, 0.3771, 0.7699], ["Mg", 0.4018, 0.624, 0.0769], ["O", 0.499, 0.8911, 0.9165], ["O", 0.2909, 0.4988, 0.133], ["O", 0.9706, 0.2353, 0.9708], ["Mg", 0.3874, 0.9766, 0.4823], ["Si", 0.0421, 0.215, 0.431], ["O", 0.017, 0.8991, 0.2189], ["N", 0.8164, 0.5077, 0.4219], ["O", 0.401, 0.3287, 0.4466], ["Si", 0.628, 0.0692, 0.5735], ["Si", 0.7043, 0.2705, 0.2113], ["O", 0.9651, 0.0987, 0.1498], ["Mg", 0.795, 0.0179, 0.8526], ["Mg", 0.2763, 0.6432, 0.8186], ["Mg", 0.6449, 0.591, 0.8733], ["N", 0.0134, 0.7545, 0.8543], ["O", 0.5497, 0.1784, 0.5338], ["O", 0.5287, 0.7576, 0.3889], ["O", 0.1381, 0.1072, 0.8851], ["Si", 0.5141, 0.6075, 0.678], ["O", 0.8056, 0.3408, 0.68], ["N", 0.6855, 0.1352, 0.2711], ["Mg", 0.1694, 0.543, 0.2487], ["Mg", 0.8302, 0.1165, 0.3791], ["O", 0.613, 0.0602, 0.7179], ["Mg", 0.0445, 0.9497, 0.8192], ["Si", 0.6907, 0.4989, 0.3411], ["O", 0.2896, 0.1215, 0.4724], ["N", 0.5119, 0.0592, 0.1134], ["O", 0.7451, 0.0341, 0.0665], ["Si", 0.9361, 0.4341, 0.3728], ["O", 0.927, 0.9417, 0.9378], ["N", 0.2428, 0.5472, 0.4144], ["O", 0.7235, 0.7742, 0.525], ["O", 0.4446, 0.4977, 0.6133], ["N", 0.5749, 0.3182, 0.773], ["O", 0.8213, 0.3142, 0.1454], ["O", 0.5886, 0.5225, 0.4334], ["O", 0.0946, 0.6883, 0.193], ["Mg", 0.7503, 0.7348, 0.1919], ["Mg", 0.1141, 0.1613, 0.0572], ["Mg", 0.0892, 0.673, 0.0158], ["O", 0.3729, 0.3168, 0.0019], ["Mg", 0.4536, 0.3171, 0.6277], ["N", 0.6434, 0.8828, 0.226], ["O", 0.9392, 0.1022, 0.7769], ["O", 0.2925, 0.8184, 0.7834], ["O", 0.9781, 0.5289, 0.9987], ["N", 0.0257, 0.2175, 0.5734], ["O", 0.8101, 0.6543, 0.8834], ["O", 0.8453, 0.7809, 0.0546], ["Mg", 0.8883, 0.9428, 0.0989], ["Mg", 0.348, 0.0343, 0.1996], ["O", 0.9663, 0.5304, 0.7667], ["Si", 0.5062, 0.8351, 0.2674], ["Mg", 0.6743, 0.4582, 0.071], ["Si", 0.6463, 0.0207, 0.1717], ["Mg", 0.0989, 0.9404, 0.4944], ["Si", 0.585, 0.7966, 0.5138], ["Si", 0.0531, 0.0373, 0.242], ["Si", 0.1706, 0.4344, 0.4729], ["O", 0.6966, 0.5617, 0.2139], ["O", 0.5418, 0.5368, 0.0014]]}, "structure_after_r2scan": {"lattice_angstrom": [[11.232, -0.143, 0.378], [-0.143, 11.368, -0.191], [0.378, -0.191, 11.662]], "sites_fractional": [["Si", 0.8857, 0.5169, 0.9018], ["O", 0.2648, 0.8481, 0.5301], ["Si", 0.4504, 0.0214, 0.9774], ["O", 0.6226, 0.3171, 0.1058], ["Mg", 0.995, 0.3777, 0.6598], ["O", 0.1726, 0.0866, 0.1853], ["O", 0.056, 0.3012, 0.7985], ["Mg", 0.4745, 0.4296, 0.8798], ["Mg", 0.5457, 0.2357, 0.3762], ["O", 0.0229, 0.459, 0.4915], ["O", 0.7573, 0.8271, 0.8422], ["O", 0.5717, 0.9491, 0.5043], ["Si", 0.7292, 0.333, 0.7948], ["Mg", 0.8828, 0.6948, 0.4662], ["O", 0.1599, 0.3216, 0.0465], ["Mg", 0.4651, 0.2461, 0.1184], ["O", 0.2481, 0.7008, 0.9829], ["Si", 0.0287, 0.7638, 0.2861], ["O", 0.4546, 0.6681, 0.8041], ["Mg", 0.2917, 0.8554, 0.9455], ["O", 0.1522, 0.6459, 0.6825], ["O", 0.9293, 0.6999, 0.6346], ["O", 0.4815, 0.1215, 0.8782], ["Mg", 0.4203, 0.5138, 0.4698], ["N", 0.7817, 0.4068, 0.9114], ["O", 0.112, 0.9411, 0.663], ["Mg", 0.7649, 0.7425, 0.6857], ["Si", 0.5933, 0.17, 0.7946], ["N", 0.5054, 0.7478, 0.6024], ["O", 0.3892, 0.2108, 0.2763], ["O", 0.0632, 0.7628, 0.4236], ["Mg", 0.865, 0.1594, 0.6474], ["Mg", 0.7288, 0.4828, 0.5824], ["O", 0.9262, 0.2748, 0.3852], ["O", 0.0241, 0.4446, 0.2616], ["O", 0.8854, 0.7541, 0.3059], ["Mg", 0.9964, 0.3759, 0.1024], ["Mg", 0.315, 0.1104, 0.8105], ["O", 0.184, 0.4021, 0.6165], ["N", 0.1726, 0.2965, 0.4043], ["Mg", 0.7971, 0.236, 0.996], ["O", 0.303, 0.0273, 0.9823], ["Si", 0.2477, 0.8974, 0.6643], ["Si", 0.0152, 0.6618, 0.7346], ["N", 0.7333, 0.1843, 0.8362], ["Si", 0.02, 0.1754, 0.8505], ["Si", 0.2749, 0.4061, 0.0213], ["N", 0.6626, 0.5929, 0.7072], ["Si", 0.8692, 0.7838, 0.9284], ["O", 0.4219, 0.9389, 0.3178], ["Mg", 0.1976, 0.2024, 0.6105], ["O", 0.7698, 0.0878, 0.5215], ["Mg", 0.4598, 0.8462, 0.7496], ["Mg", 0.1903, 0.6861, 0.513], ["Si", 0.3114, 0.2413, 0.3976], ["O", 0.3177, 0.2481, 0.7201], ["O", 0.6638, 0.3619, 0.3208], ["O", 0.4482, 0.7534, 0.1746], ["O", 0.285, 0.4709, 0.8921], ["N", 0.0416, 0.0632, 0.3954], ["O", 0.3538, 0.9974, 0.6739], ["Mg", 0.2139, 0.3757, 0.7736], ["Mg", 0.393, 0.6396, 0.0658], ["O", 0.4724, 0.8942, 0.9148], ["O", 0.2887, 0.5041, 0.1233], ["O", 0.9692, 0.1958, 0.983], ["Mg", 0.3926, 0.9772, 0.4843], ["Si", 0.043, 0.2062, 0.4442], ["O", 0.0808, 0.8872, 0.2341], ["N", 0.8236, 0.5092, 0.4168], ["O", 0.4064, 0.3337, 0.4583], ["Si", 0.63, 0.0704, 0.5591], ["Si", 0.7078, 0.28, 0.2072], ["O", 0.9275, 0.0535, 0.2082], ["Mg", 0.7884, 0.0137, 0.8769], ["Mg", 0.274, 0.6456, 0.8172], ["Mg", 0.6308, 0.653, 0.8762], ["N", 0.0069, 0.748, 0.857], ["O", 0.5524, 0.1803, 0.5286], ["O", 0.57, 0.7662, 0.3662], ["O", 0.1401, 0.0958, 0.8625], ["Si", 0.5209, 0.6212, 0.6777], ["O", 0.8085, 0.3497, 0.6708], ["N", 0.6701, 0.1459, 0.2601], ["Mg", 0.1808, 0.5369, 0.2589], ["Mg", 0.8309, 0.1119, 0.3514], ["O", 0.6044, 0.0578, 0.6987], ["Mg", 0.0344, 0.9371, 0.8168], ["Si", 0.6946, 0.5057, 0.3456], ["O", 0.298, 0.1219, 0.4723], ["N", 0.4942, 0.0659, 0.1052], ["O", 0.7329, 0.0636, 0.0442], ["Si", 0.9432, 0.4237, 0.3783], ["O", 0.9167, 0.9322, 0.9456], ["N", 0.2499, 0.5426, 0.4219], ["O", 0.7388, 0.785, 0.5246], ["O", 0.4409, 0.5032, 0.6391], ["N", 0.5757, 0.3167, 0.7655], ["O", 0.8373, 0.3115, 0.1518], ["O", 0.5941, 0.5335, 0.4465], ["O", 0.093, 0.668, 0.2013], ["Mg", 0.7502, 0.7394, 0.2085], ["Mg", 0.1476, 0.146, 0.0337], ["Mg", 0.0767, 0.6667, 0.0304], ["O", 0.3917, 0.3247, 0.0018], ["Mg", 0.4566, 0.3176, 0.6282], ["N", 0.6497, 0.8999, 0.1974], ["O", 0.9352, 0.0828, 0.7788], ["O", 0.2737, 0.8249, 0.778], ["O", 0.9813, 0.5154, 0.0008], ["N", 0.0233, 0.2119, 0.5843], ["O", 0.8031, 0.6352, 0.9194], ["O", 0.8569, 0.775, 0.0717], ["Mg", 0.8506, 0.9494, 0.1025], ["Mg", 0.3418, 0.0435, 0.2197], ["O", 0.9625, 0.5258, 0.7728], ["Si", 0.5171, 0.841, 0.2588], ["Mg", 0.668, 0.4836, 0.0638], ["Si", 0.6338, 0.039, 0.1541], ["Mg", 0.0943, 0.9295, 0.4931], ["Si", 0.6001, 0.8012, 0.4988], ["Si", 0.0566, 0.0274, 0.2545], ["Si", 0.1704, 0.4322, 0.4831], ["O", 0.6978, 0.5663, 0.2203], ["O", 0.5395, 0.5528, 0.987]]}, "run_times": ["r²SCAN and HSE06 on the channel's crystal in our DFT code (4 atoms): 11 s on 16 vCPUs (Intel Xeon).", "melt, quench and vibrations of the glass with PET-MAD, 6 runs (125 atoms): 2,626 to 3,524 s each on 4 vCPUs (AMD EPYC).", "r²SCAN relaxation of the glass in our DFT code, 6 runs (125 atoms): 134 to 455 s each on 16 vCPUs (AMD EPYC, Intel Xeon).", "levels of the glass in our DFT code, once with HSE06 and twice with dielectric-dependent PBE0, 6 runs (125 atoms): 234 to 472 s each on 16 vCPUs (AMD EPYC, Intel Xeon).", "melt and quench of the insulator on the channel with PET-MAD, 10 runs (312 atoms): 884 to 1,759 s each on 16 vCPUs (AMD EPYC, Intel Xeon).", "r²SCAN relaxation of the stack in our DFT code, 10 runs (402 atoms): 502 to 1,183 s each on 16 vCPUs (AMD EPYC, Intel Xeon)."]}